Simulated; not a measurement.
{"formula": "Ba3La4O9", "space_group": "R3", "property": "Seebeck coefficient against doping and temperature", "of": {"carriers": "holes"}, "method": {"name": "Boltzmann equation at a constant relaxation time, on HSE06's bands with spin–orbit coupling, as our own script fitted them to its levels and r²SCAN's", "program": "The DFT code and BoltzTraP2 26.3.1", "known_error": "In our only tests with gaps over 1 eV in r²SCAN, on three oxides and TiCoSb, whose gaps reach 2.2 eV, it fell short of all 14 measured coefficients, typically by a third. Our checks add no k-points between the lines that a note describes, so a value can occasionally be off by several times what they show, above all where many bands cross near an edge, as in a supercell."}, "notes": ["Each mass is that of one parabolic band with as many holes and the same conductivity or Seebeck coefficient.", "The values without an axis are for grains of all orientations side by side.", "While one sign of carrier conducts, the coefficient depends on how the relaxation time changes with energy, and not on its length. The second set of values has scattering in proportion to the density of states, which in doped crystals missed measurements by more, nearly always falling short, and sometimes had the wrong sign.", "Doping only moves the Fermi level in the static crystal's bands, which is crude at 10²¹ per cm³. Phonon drag and polarons are left out, and whether the crystal can be so doped or so heated isn't calculated.", "The remaining notes are on the crystal's structure and ground state.", "The gap in r²SCAN is typically 20 to 30% too narrow, by our tests."], "caution": "Some of these results are doubtful; see the notes after them.", "structure": {"cell": {"a": 6.364, "c": 27.08}, "sites": [["Ba", "3a", 0, 0, 0], ["Ba", "3a", 0, 0, 0.1722], ["Ba", "3a", 0, 0, 0.5729], ["La", "3a", 0, 0, 0.305], ["La", "3a", 0, 0, 0.4324], ["La", "3a", 0, 0, 0.7401], ["La", "3a", 0, 0, 0.8691], ["O", "9b", 0.0183, 0.6154, 0.0333], ["O", "9b", 0.0732, 0.3376, 0.92], ["O", "9b", 0.0776, 0.7357, 0.4791]], "relaxed_in": "r²SCAN", "starting_structure": "a calculated one from the Alexandria database"}, "values": {"net_doping_per_cm3": [1e+18, 1e+19, 1e+20, 1e+21], "seebeck_coefficient_microvolt_per_K": {"300 K": [682, 484, 293, 128], "600 K": [765, 567, 369, 175], "900 K": [799, 601, 402, 204]}, "seebeck_coefficient_with_scattering_by_density_of_states_microvolt_per_K": {"300 K": [579, 381, 191, 58], "600 K": [696, 497, 301, 123], "900 K": [752, 554, 356, 166]}, "seebeck_coefficient_by_axis_microvolt_per_K": {"a": {"300 K": [680, 482, 290, 118], "600 K": [756, 558, 360, 164], "900 K": [790, 592, 393, 195]}, "c": {"300 K": [685, 488, 301, 149], "600 K": [782, 584, 387, 193], "900 K": [814, 616, 418, 219]}}, "conductivity_over_relaxation_time_1e18_per_ohm_m_s": {"300 K": [0.0079, 0.079, 0.77, 6.6], "600 K": [0.0054, 0.054, 0.53, 4.7], "900 K": [0.0039, 0.039, 0.38, 3.5]}, "conductivity_over_relaxation_time_by_axis_1e18_per_ohm_m_s": {"a": {"300 K": [0.0081, 0.081, 0.8, 6.7], "600 K": [0.0052, 0.052, 0.52, 4.4], "900 K": [0.0036, 0.036, 0.36, 3.2]}, "c": {"300 K": [0.0075, 0.074, 0.72, 6.5], "600 K": [0.0056, 0.056, 0.56, 5.2], "900 K": [0.0044, 0.044, 0.44, 4.1]}}, "fermi_level_below_the_valence_band_top_eV": {"300 K": [-0.13, -0.07, -0.01, 0.07], "600 K": [-0.34, -0.22, -0.1, 0.03], "900 K": [-0.57, -0.39, -0.21, -0.02]}, "conductivity_mass_in_electron_masses": {"300 K": [3.6, 3.6, 3.6, 4.3], "600 K": [5.2, 5.2, 5.3, 6.0], "900 K": [7.3, 7.3, 7.3, 8.1]}, "seebeck_mass_in_electron_masses": {"300 K": [4.3, 4.3, 4.5, 4.9], "600 K": [4.1, 4.1, 4.1, 3.8], "900 K": [3.6, 3.6, 3.5, 3.3]}, "highest_power_factor_over_relaxation_time_1e10_W_per_m_K2_s": {"300 K": 11, "600 K": 14, "900 K": 15}, "doping_at_that_power_factor_per_cm3": {"300 K": 7e+20, "600 K": 9e+20, "900 K": 1e+21}, "seebeck_coefficient_at_that_power_factor_microvolt_per_K": {"300 K": 152, "600 K": 188, "900 K": 204}, "gap_of_these_bands_eV": 4.32}, "ground_state": {"method": "r²SCAN", "program": "dft", "energy_above_hull_meV_per_atom": 55, "magnetic_order": "none"}, "notes_on_the_results": {"notes": ["The bands are r²SCAN's, corrected by a fit to HSE06's own levels at 34 k-points. Near the edges the fit misses a point that is left out of it by about 4 meV, on average.", "The bands have a gap of 4.32 eV, against a gap of 3.29 eV in r²SCAN with spin–orbit coupling. HSE06 places f bands only roughly, so these results would be unreliable if the narrow f bands of La lay near a band edge, which this calculation doesn't tell.", "Within 0.3 eV of their top, the valence bands have maxima at Γ (one valley), at the zone-boundary point k = (0, 0.5, 1) (3 valleys, 0.06 eV lower), at a point near k = (0, 0, 0.29) (2 valleys, in one spin–orbit branch, 0.09 eV lower), at Γ (one valley, in one spin–orbit branch, 0.11 eV lower) and further off at other points. Here k is in the reciprocal axes of the conventional cell. Valleys with a barrier of under 15 meV between them count as one. Where the coupling parts the spins, a valley that is named for a point may lie beside it. Where two bands cross, the interpolation can make the crossing look like a valley.", "The sums count the calculated bands' states within 1.2 eV of the band edges, with BoltzTraP2's limit on the Fermi function's argument (fd._FD_XMAX) set to 60. For the second set, our script finds the mean squared velocity at each energy in bins of 0.005 meV, on up to eight randomly shifted k-meshes.", "BoltzTraP2 interpolated the bands from 233 k-points that symmetry leaves distinct, and misses further points near the edges by about 1 meV. The crystal's lattice planes lie up to 9.0 Å apart, so each k-point near a band edge was put on a line of 16 across the zone, at right angles to those planes. As a check, the sums were repeated with lines of half as many, and with a Fourier series that is smoother from one line to the next, each time with other random shifts. That changes the given tables of Seebeck coefficients and conductivities by 4% or less, with a coefficient's size taken as at least 86 μV/K and at most 500.", "The highest power factor is sought among the dopings of 10¹⁷ to 10²¹ per cm³ that give the coefficient the carriers' own sign, and leave the Fermi level within 0.5 eV of the gap. At 900 K it is still rising at one of those limits."]}, "run_times": {"this_property": ["r²SCAN+SOC single point with band energies, 5 runs (16 atoms, 32 k-points): from 14 s (bands at 3 k-points) to 42 s (bands at 45 k-points) on 16 vCPUs (AMD EPYC), summing to 2.1 min.", "Gaussian-process model of a hybrid's correction to the bands, 3 runs: 1 to 2 s each on 4 vCPUs (Intel Xeon), summing to 4 s.", "HSE06+SOC single point with band energies, 2 runs (16 atoms, 16 k-points, light settings): 6.8 min (bands at 12 k-points) and 7.5 min (bands at 18 k-points) on 16 vCPUs (AMD EPYC).", "r²SCAN+SOC single point with band energies, 2 runs (16 atoms, 32 k-points, bands at 90 k-points): 1.7 to 2.0 min each on 16 vCPUs (Intel Xeon).", "BoltzTraP2, band interpolation and Boltzmann transport, 3 runs (16 atoms, 38 bands): from 28 s (233 irreducible k-points) to 53 s (129 irreducible k-points) on 4 vCPUs (AMD EPYC), summing to 2.1 min.", "BoltzTraP2, band interpolation and search for valleys (16 atoms, 38 bands, 59 irreducible k-points): 4 s on 4 vCPUs (AMD EPYC).", "Together these used 5.5 vCPU-hours."]}}